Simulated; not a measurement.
{"material": "amorphous In₀.₆Ti₀.₄O₁.₇ on GaN", "family": "amorphous insulators on GaN and silicon carbide", "design": {"channel": "GaN", "host": "In", "guest": "Ti", "share": 0.4, "nitrogen": 0}, "what": "band alignment of amorphous In₀.₆Ti₀.₄O₁.₇ on GaN(0001)", "method": "The line-up is the mean of 10 stacks in r²SCAN, and the insulator's edges are the median of 6 vibrating cells in dielectric-dependent PBE0. All were quenched with the learned potential PET-MAD. The channel's edges are HSE06's, with spin–orbit coupling. The code is our DFT code, but for the channel's lattice and spin–orbit shift and the permittivity, which are VASP's. The interfaces are abrupt, with no interlayer. A stack has a gap if r²SCAN gives it over 0.3 eV at its one k-point. The others are averaged in, and the barriers are unsound if they are the majority. The optical permittivity is from r²SCAN in VASP.", "check_against_measurements": {"summary": "Barriers for holes were compared with 18 photoemission values from three groups, mostly of simple oxides on GaN. A change of insulator within one group's values was 0.63 eV off, against 1.03 eV for predicting no change, but among the metal oxides alone it was hardly better than predicting no change. Barriers for electrons failed the same check (1.6 eV off, no better than no change), and oxynitrides, the interface's own dipole and the other properties are unchecked.", "properties": {"barrier for holes": {"bar": "missed, with an error in a change of 0.63 eV, where 0.5 was allowed and predicting no change gives 1.03", "least_change_taken_as_resolved": "0.65 eV"}}, "failed": {"barrier for electrons": "an error in a change of 1.63 eV, against a bar of 0.50 and 1.60 for predicting no change"}}, "known_limit": "Against 12 measured cases on GaN and SiC, ten of this method's conduction edges were within about 0.8 eV, as often high as low. MgO's was about 3 eV too low, and that of an oxide of Al and Ti 1.5 eV too high. So a change in the barrier for electrons between insulators was no better than predicting none.", "caveats": ["By our own rule, a cell is partly crystallised if its cations' strongest Bragg peak is over half a perfect crystal's. Glassy ones have 0.15 to 0.4 of it, and some lie between.", "The hybrid's gaps of these glasses can miss those of real films by about 2 eV either way. Silica's is 9.9 eV against a measured 8.9 (Afanas'ev and Stesmans, 2000), and MgO's barriers on GaN are 2.3 eV for holes and 0.1 for electrons, against a measured 1.2 and 2.8 (Supardan and colleagues, 2019)."], "percent_of_stacks_with_a_gap": 100.0, "channel_gap_ev": 3.154, "values": {"electron_barrier_ev": -0.114, "hole_barrier_ev": 1.047, "insulator_gap_ev": 4.086, "density_g_cm3": 5.339, "optical_permittivity": 4.363}, "standard_errors_of_sampling": {"electron_barrier_ev": 0.078, "hole_barrier_ev": 0.081, "insulator_gap_ev": 0.052, "density_g_cm3": 0.053, "optical_permittivity": 0.047}, "partly_crystallised_but_counted_with_the_rest": {"stacks": "0 of 10", "cells_of_the_glass": "0 of 6"}, "definitions": "The barrier for holes is the channel's valence edge less the insulator's, and that for electrons is the insulator's conduction edge less the channel's. By our own rule, the glass's valence edge passes over one filled level for every 20 anions, which in oxides usually puts it 0.2 to 0.7 eV under the highest, and with nitrogen can put it further. Its conduction edge passes over up to as many empty levels that are spread over fewer than ten atoms.", "run_times": ["r²SCAN and HSE06 on the channel's crystal in our DFT code (4 atoms): 11 s on 16 vCPUs (Intel Xeon).", "melt, quench and vibrations of the glass with PET-MAD, 6 runs (108 atoms): 738 to 2,748 s each on 4 vCPUs (AMD EPYC, Intel Xeon).", "r²SCAN relaxation of the glass in our DFT code, 6 runs (108 atoms): 266 to 1,177 s each on 16 vCPUs (Intel Xeon).", "levels of the glass in our DFT code, once with HSE06 and twice with dielectric-dependent PBE0, 6 runs (108 atoms): 435 to 688 s each on 16 vCPUs (Intel Xeon).", "melt and quench of the insulator on the channel with PET-MAD, 10 runs (293 atoms): 1,231 to 5,311 s each on 16 vCPUs (AMD EPYC).", "r²SCAN relaxation of the stack in our DFT code, 10 runs (383 atoms): 418 to 805 s each on 16 vCPUs (Intel Xeon)."]}